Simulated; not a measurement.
{"formula": "CaCuSi", "space_group": "I4_1md", "property": "Bader charges", "method": {"name": "r²SCAN, with Bader's analysis of the density", "program": "our DFT code", "known_error": "In our tests on over 100 crystals, our DFT code's and VASP's mean charges of an element differed by 0.01 e in the median, and by about 0.3 e at most, in perchlorates, where our DFT code's match a calculation with all the electrons."}, "notes": ["A Bader charge is not an oxidation state: in a salt it's usually smaller, and in an alloy it also counts how the atoms share the space.", "Our own script averages the atoms' charges, and gives any maximum of the density on a bond between two like atoms of a non-metal or metalloid to those atoms.", "Electrons between the atoms, as in an electride, count as an atom's unless the density has a maximum there."], "caution": "The crystal's structure or ground state is in some doubt; see the notes after the results.", "values": {"mean_charges_e": {"Ca": 1.41, "Cu": -0.63, "Si": -0.78}, "mean_basin_volumes_Å3": {"Ca": 13.8, "Cu": 20.2, "Si": 25.3}}, "structure": {"cell": {"a": 4.133, "c": 13.874}, "sites": [["Ca", "4a", 0, 0, 0], ["Cu", "4a", 0, 0, 0.414], ["Si", "4a", 0, 0, 0.5831]], "relaxed_in": "r²SCAN", "starting_structure": "a calculated one from the Alexandria database"}, "ground_state": {"method": "r²SCAN", "program": "our DFT code", "energy_above_hull_meV_per_atom": 11, "magnetic_order": "none"}, "notes_on_the_results": {"notes": ["The remaining notes are on the crystal's structure and ground state.", "Another structure of this formula, one built by analogy with a form of CaCuSn, in space group Imm2, lies 9 meV per atom below the crystal."]}, "run_times": {"this_property": ["Our DFT code, r²SCAN single point with Bader charges (6 atoms, 800 k-points): 29 s on 4 vCPUs (Intel Xeon)."]}}